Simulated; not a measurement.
{"material": "amorphous Al₅₄Ca₃₀Si₁₆ oxynitride with 38% N", "nominal_atomic_percent": {"Al": 24.53, "Ca": 13.63, "N": 20.74, "O": 33.84, "Si": 7.27}, "how_its_cells_were_made": "The learned potential PET-MAD-S 1.6 cooled 6 melts of about 99 atoms (starting temperature 3500 to 3900 K) at 77 to 85 K/ps, with its pressure corrected to DFT's, to 45% of their starting temperature, and then to 300 K in a few ps. VASP, in r²SCAN+rVV10 without spin, then relaxed each glass's atoms and volume at 0 K. Springs kept the hot anions from pairing. So fast a quench leaves more disorder than a real glass has, and the composition may really crystallise or unmix.", "cell": "Number 4 of 6. One cell's values scatter about the glass's.", "atoms_in_the_cell": {"Al": 25, "Ca": 14, "N": 21, "O": 34, "Si": 7}, "structure": {"method": "A learned potential's quench, last relaxed in r²SCAN+rVV10 by our DFT code.", "cubic_cell_side_angstrom": 10.788, "positions_angstrom": {"Al": [[9.24, 4.91, 6.18], [7.11, 7.97, 1.48], [9.58, 0.82, 10.53], [0.95, 1.88, 1.73], [5.71, 1.18, 7.04], [9.05, 8.59, 10.13], [2.37, 4.61, 4.17], [5.34, 5.6, 2.18], [8.88, 0.33, 7.8], [1.03, 7.69, 10.7], [3.54, 3.82, 7.23], [4.13, 6.61, 7.75], [1.33, 0.34, 6.73], [2.29, 8.12, 5.54], [7.6, 2.21, 5.51], [2.37, 6.82, 2.7], [3.79, 1.18, 8.76], [10.76, 6.88, 4.33], [9.44, 8.38, 2.28], [1.6, 10.71, 10.0], [10.1, 5.65, 9.17], [3.28, 4.36, 1.49], [4.89, 3.89, 10.35], [3.99, 7.1, 0.19], [7.55, 0.49, 2.3]], "Ca": [[3.93, 1.42, 1.24], [0.5, 2.64, 7.89], [6.35, 8.94, 6.84], [5.05, 7.48, 4.35], [5.58, 9.84, 10.25], [10.47, 4.93, 1.48], [9.04, 10.1, 4.76], [7.95, 3.21, 8.65], [1.54, 9.55, 2.42], [10.52, 8.64, 7.43], [5.53, 3.13, 3.67], [3.16, 9.26, 8.2], [7.17, 6.26, 9.45], [7.54, 3.48, 0.84]], "N": [[2.43, 7.71, 1.07], [5.71, 0.73, 2.58], [8.48, 6.78, 2.11], [3.55, 5.26, 10.57], [10.6, 4.98, 7.47], [0.46, 0.64, 0.5], [1.01, 5.69, 3.33], [0.81, 5.86, 10.22], [7.96, 9.49, 2.23], [4.93, 5.01, 7.5], [2.32, 4.54, 6.0], [3.64, 5.48, 2.99], [5.45, 7.2, 1.32], [7.53, 1.48, 7.19], [8.28, 1.47, 3.86], [5.09, 10.63, 8.13], [5.13, 3.85, 1.45], [2.01, 0.76, 8.38], [8.52, 4.12, 2.82], [10.56, 8.58, 3.67], [0.86, 7.02, 5.96]], "O": [[1.6, 1.5, 5.47], [5.89, 9.54, 4.7], [3.35, 10.58, 10.49], [5.87, 1.34, 5.21], [10.39, 0.38, 6.84], [7.36, 8.3, 10.49], [3.73, 0.27, 4.49], [4.42, 2.25, 10.01], [8.45, 9.52, 6.91], [2.36, 6.22, 8.13], [9.07, 6.02, 4.74], [3.8, 7.77, 6.46], [1.76, 9.51, 6.39], [9.38, 7.28, 8.97], [2.02, 0.94, 2.81], [4.27, 2.24, 7.29], [3.2, 2.94, 3.92], [10.65, 2.67, 2.84], [6.47, 5.69, 3.55], [9.03, 4.71, 10.18], [6.46, 4.26, 9.83], [2.8, 8.12, 3.87], [9.58, 1.8, 9.06], [2.33, 3.8, 8.69], [8.21, 1.3, 0.8], [10.27, 8.32, 0.64], [9.27, 3.3, 5.33], [6.32, 6.73, 6.11], [7.84, 5.07, 7.31], [4.52, 7.59, 9.24], [1.19, 8.98, 9.46], [2.03, 3.2, 1.24], [6.57, 3.84, 5.56], [9.14, 10.2, 9.45]], "Si": [[1.28, 5.62, 6.79], [9.25, 2.85, 3.65], [2.2, 5.2, 9.54], [8.12, 5.68, 3.32], [5.35, 0.16, 4.13], [2.63, 1.45, 4.25], [6.33, 5.16, 6.54]]}}, "density": {"method": "The volume that VASP's r²SCAN+rVV10 gave after the learned potential's quench.", "known_error": "It was 4% from the measured density (root mean square) in 45 oxide glasses and dense films.", "g_per_cm3": 3.0}, "thermal_conductivity": {"method": "Calculated by the harmonic theory of Allen and Feldman, in r²SCAN+rVV10 without spin, by our plane-wave PAW DFT code. That relaxed the cell's atoms again at its volume, to 0.003 eV/Å, and found its force constants by perturbation theory, at 500 eV and Γ. They were interpolated to 4×4×4 wavevectors, with the long-ranged forces of the Born charges. A mode's diffusivity sums its couplings to the others by the heat flux, and we gave that sum's delta function a Gaussian's standard deviation of 1.4 meV, which is four spacings of the lower half of the modes. The modes have Bose–Einstein statistics, and the structure is frozen at every temperature. Anharmonicity, the long free paths of sound waves, any electrons' heat and a film's interfaces are left out.", "known_error": "It usually reads low, and it failed its check on films. For about 55 bulk oxide glasses at room temperature, it gave a median 0.8 of the measured value, and 0.65 to 1.1 for eight in ten. About a quarter of those were measured as diffusivities, which we multiplied by our own heat capacities. For 19 oxide and nitride films the median was 0.8 too, but that range was 0.5 to 1.6, and it predicted the changes between one laboratory's films no better than assuming none. In–Zn and In–Ga–Zn oxides read 0.45 to 0.75, and no oxide of Hf or Zr could be checked. Other temperatures are nearly unchecked, and the cold values can be much lower still, as Si₃N₄'s was at 100 K.", "at_300_k_w_per_m_k": 1.18, "along_x_y_and_z_at_300_k_w_per_m_k": [1.22, 1.16, 1.14], "by_temperature_w_per_m_k": {"100 K": 0.517, "150 K": 0.775, "200 K": 0.957, "250 K": 1.08, "300 K": 1.18, "400 K": 1.29, "500 K": 1.36, "600 K": 1.4}}, "dielectric_response": {"method": "Perturbation theory in r²SCAN+rVV10 by our DFT code, on a shifted 2×2×2 mesh, with the ions' part from the harmonic modes at Γ. One soft mode can dominate that part in a cell.", "known_error": "These weren't themselves checked against measurements. In 356 oxide cells both constants were a median 2% above those of a method in VASP, whose static constant erred by about 25% against measured oxides. That one was 1.6 to 1.8 times too high for five of nine films with much La or Zr, and only 0.4 to 0.6 of the four highest measured constants, those of Nb₂O₅, SrTa₂O₆, LaLuO₃ and a bismuth borate.", "electronic_dielectric_constant": 3.42, "static_dielectric_constant": 10.9, "mean_born_charges_e": {"Al": 2.54, "Ca": 2.37, "N": -2.32, "O": -2.04, "Si": 3.07}}, "run_times": ["r²SCAN+rVV10 relaxation, perturbation theory with a field and Allen–Feldman sums in our DFT code (101 atoms): 402 s on 16 vCPUs (AMD EPYC)."]}